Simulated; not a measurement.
{"formula": "Tl3InBr6", "space_group": "P4_2/m", "property": "electric field gradients and quadrupole couplings", "method": {"name": "r²SCAN+rVV10", "program": "dft", "known_error": "In our tests on 74 crystals, 83 quadrupole couplings of various elements lay typically 10% from the measured ones, and within 25% four times in five, though small ones can be far off."}, "notes": ["The gradients are for atoms at rest. Vzz is the tensor's principal value of largest size. A coupling is the size of eQVzz/h, for the isotope's tabulated quadrupole moment Q (Stone, IAEA, INDC(NDS)-0833, 2021). A site's number counts its element's sites in the structure's order.", "Spin–orbit coupling is left out, which can move the gradients at and beside Tl and In. In our tests it moved some heavy elements' by next to nothing, and Bi's in Bi₂Se₃ by over half.", "We haven't compared a gradient at Tl1 and Tl2 with measurement, so the known error doesn't cover it.", "The remaining notes are on the crystal's structure and ground state.", "Without spin–orbit coupling, the gap in r²SCAN+rVV10 of a halide of Tl or Pb is typically about 10% too narrow.", "With spin–orbit coupling a gap in r²SCAN+rVV10 is usually too narrow, so it needn't be nearer the real one than the gap without."], "structure": {"cell": {"a": 9.128, "c": 7.502}, "sites": [["Tl", "2a", 0, 0, 0], ["Tl", "4j", 0.4124, 0.2329, 0], ["In", "2c", 0, 0.5, 0], ["Br", "4j", 0.2867, 0.5691, 0], ["Br", "8k", 0.0622, 0.3005, 0.251]], "relaxed_in": "r²SCAN+rVV10", "starting_structure": "a guess, made by putting other elements into another crystal's structure, and relaxing or resizing it with learned potentials"}, "values": {"sites": {"Tl1": {"Vzz_1e21_V_per_m2": -3.6, "asymmetry": 0.33}, "Tl2": {"Vzz_1e21_V_per_m2": -6.75, "asymmetry": 0.62}, "In": {"Vzz_1e21_V_per_m2": -1.0, "asymmetry": 0.44, "isotope": "115In", "quadrupole_coupling_size_MHz": 18.7, "highest_NQR_line_MHz": 3.07}, "Br1": {"Vzz_1e21_V_per_m2": 25.1, "asymmetry": 0.05, "Vzz_axis": "at right angles to c (towards a neighbouring In)", "isotope": "79Br", "quadrupole_coupling_size_MHz": 187, "highest_NQR_line_MHz": 93.6}, "Br2": {"Vzz_1e21_V_per_m2": 22.0, "asymmetry": 0.25, "Vzz_axis": "towards a neighbouring In", "isotope": "79Br", "quadrupole_coupling_size_MHz": 164, "highest_NQR_line_MHz": 83.0}}}, "ground_state": {"method": "r²SCAN+rVV10", "program": "dft", "energy_above_hull_meV_per_atom": 0, "magnetic_order": "none"}, "notes_on_the_results": {"notes": ["By Löwdin's projections, Br1's p orbital along the axis of Vzz holds 1.63 electrons, and the two across it 1.87 each on average; Br2's p orbital along the axis of Vzz holds 1.64 electrons, and the two across it 1.85 each on average. These counts move charge from anions to cations, so they compare only between sites with like neighbours, and to about 0.03 electron. In our tests such counts followed large changes of a gradient, but not always those of about 10%."]}, "run_times": {"this_property": ["r²SCAN+rVV10 single point with electric field gradients (20 atoms, 72 k-points): 9 s on 16 vCPUs (Intel Xeon).", "r²SCAN+rVV10 single point (20 atoms, 72 k-points): 16 s on 16 vCPUs (Intel Xeon).", "Together these used 6.7 vCPU-minutes."]}}